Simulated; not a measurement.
{"formula": "K4PuO5", "space_group": "P-1", "property": "magnetic ordering temperature, exchange couplings and magnons", "method": {"name": "r²SCAN+U (U = 1 eV on Pu) fit to collinear orders' energies, with a classical Monte Carlo", "program": "The DFT code and UppASD 6.0.2", "known_error": "Our tests had too few crystals with such spins to give its error."}, "notes": ["These values belong to the calculated collinear order, which may well not be the real one, and another order would have others.", "The couplings are from the energies of collinear orders, with the relaxed crystal held. 16 runs were made, in cells of up to 40 atoms. The k-meshes have 16 to 36 points.", "The Curie–Weiss temperature is much rougher than an ordering temperature, and can have the wrong sign where couplings compete.", "With the same couplings, quantum spins S would have mean-field and Curie–Weiss temperatures (S + 1)/S times as large as these classical ones.", "With a U the couplings and magnons may still be too strong. Classical spins order too low, which can hide that in the temperature.", "The remaining notes are on the crystal's structure and ground state.", "r²SCAN+U can choose the wrong magnetic order, or give one to a crystal that really has none."], "caution": "The crystal's structure or ground state is in some doubt; see the notes after the results.", "values": {"curie_temperature_K": null}, "structure": {"cell": {"a": 6.435, "b": 6.438, "c": 9.661, "alpha": 108.97, "beta": 101.53, "gamma": 101.94}, "sites": [["K", "1a", 0, 0, 0], ["K", "1f", 0.5, 0, 0.5], ["K", "2i", 0.0058, 0.3927, 0.8033], ["K", "2i", 0.0189, 0.7963, 0.5948], ["K", "2i", 0.4992, 0.7993, 0.0952], ["Pu", "2i", 0.4921, 0.4064, 0.3048], ["O", "2i", 0.2849, 0.4063, 0.1072], ["O", "2i", 0.2941, 0.1005, 0.2665], ["O", "2i", 0.3049, 0.7432, 0.806], ["O", "2i", 0.3049, 0.2896, 0.658], ["O", "2i", 0.3134, 0.5691, 0.4586]], "relaxed_in": "r²SCAN+U (U = 1 eV on Pu)", "starting_structure": "a guess, made by putting other elements into another crystal's structure, and relaxing or resizing it with learned potentials"}, "ground_state": {"method": "r²SCAN+U", "program": "dft", "energy_above_hull_meV_per_atom": 11, "magnetic_order": "ferromagnetic", "kind_of_order_is_decided_in_this_method": false}, "notes_on_the_results": {"notes": ["Because of the f moments of Pu, none of the figures below is given as a value.", "They are fitted to E = −Σ J e·e over pairs of unit vectors, so a positive J favours parallel spins. There are 7 couplings, out to 7.3 Å, which take in those of longer bonds. Of the couplings, 2 are too small to tell from none, and taken as none. The fit has no separate term for one bond within that reach, at 7.32 Å, so its coupling is either missing or taken in by others. The fit misses the energies by 0.01 meV per spin, where those energies span 22 meV per spin. The spins are Pu 2.0 μB, by the orders' net moments. Spin–orbit coupling is left out, and the functional describes the f moments of Pu badly, so what follows may be far from the truth.", "The chief couplings in meV, each with the first atom's number of such neighbours: Pu–Pu +21.3 (1 at 3.54 Å), +0.02 (1 at 6.40 Å), +0.05 (2 at 6.44 Å), +0.04 (1 at 6.52 Å), +0.01 (1 at 7.31 Å).", "All of one atom's couplings add up to: Pu +21.5 meV.", "In the model this order is stable against every small turn, so no spiral, canting or other order lies lower.", "In a classical Monte Carlo (UppASD) it is disordered even at a twenty-fifth of the 83 K of mean field, so no ordering temperature or magnons are given. Its couplings of over a twentieth of the strongest join the spins only into small groups. The Curie–Weiss temperature is +83 K for these classical spins.", "The remaining notes are on the crystal's structure and ground state.", "The ground state's moments on plutonium are the spins alone, without the orbital moments that spin–orbit coupling brings. The real moments on plutonium, and their order, may be quite different, or they may vanish.", "The magnetic order is undecided, since the lowest states are too close to rank with confidence.", "The gap depends on the order: in r²SCAN+U and on the same k-points, another state, with opposed spins and no net moment, has a gap that is 0.06 eV wider."]}, "run_times": {"this_property": ["r²SCAN+U single point, 16 runs (spin-polarised): from 44 s (20 atoms, 36 k-points) to 2.0 min (40 atoms, 18 k-points) on 16 vCPUs (Intel Xeon), summing to 20 min.", "UppASD, classical Heisenberg Monte Carlo temperature scan with the model's ground state and spin waves (2 spins and 6 couplings per cell, supercells of some thousands of spins): 6 s on 16 vCPUs (Intel Xeon).", "Together these used 5.5 vCPU-hours."]}}